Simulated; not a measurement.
{"formula": "Cs3KZn2Br8", "space_group": "P-3m1", "property": "refractive index and optical absorption", "method": {"name": "r²SCAN+rVV10 by independent particles, moved to HSE06's gap, without excitons, local fields, phonons or spin–orbit coupling", "program": "dft", "known_error": "In our tests on 54 crystals with direct gaps over 1.2 eV, it missed the refractive index measured below the gap by 3% on average, while Abbe numbers were about a quarter too high, and absorption near the edge was often only half the measured."}, "notes": ["The onsets rest on HSE06's gap, which is too narrow in such halides, and leave out excitons, which lower a real edge and so take back part of that error. In our tests on five, that gap lay from 1.5 eV under the measured edge of absorption to 0.3 above it.", "The remaining notes are on the crystal's structure and ground state.", "The gap of a halide in r²SCAN+rVV10 is typically 25 to 35% too narrow, by our tests."], "caution": "Some of these results are doubtful; see the notes after them.", "values": {"refractive_index_at_long_wavelengths": 1.7, "electronic_permittivity": 2.89, "refractive_index_at_589_nm": 1.73, "refractive_index_at_589_nm_by_polarisation": {"across c": 1.72, "along c": 1.75}, "birefringence_at_long_wavelengths": 0.036, "birefringence_at_589_nm": 0.039, "abbe_number": 35, "onset_of_direct_absorption_at_1_per_μm_eV": 5.17, "onset_above_band_gap_eV": 0.03, "onset_of_direct_absorption_at_10_per_μm_eV": 5.97, "direct_absorption_at_589_nm_per_μm": 0, "efficiency_of_an_ideal_solar_cell_0.5_μm_thick_by_direct_absorption_percent": 0.0}, "structure": {"cell": {"a": 7.787, "c": 10.033}, "sites": [["Cs", "1a", 0, 0, 0], ["Cs", "2d", "1/3", "2/3", 0.3796], ["K", "1b", 0, 0, 0.5], ["Zn", "2d", "1/3", "2/3", 0.8034], ["Br", "2d", "1/3", "2/3", 0.036], ["Br", "6i", 0.1708, 0.8292, 0.7019]], "relaxed_in": "r²SCAN+rVV10", "starting_structure": "a calculated one from the Alexandria database"}, "ground_state": {"method": "r²SCAN+rVV10", "program": "dft", "energy_above_hull_meV_per_atom": 44, "magnetic_order": "none"}, "notes_on_the_results": {"notes": ["Every transition is moved up by 0.66 eV, which makes the least direct gap 5.14 eV, as in HSE06. That is also its band gap.", "The transition across r²SCAN+rVV10's least direct gap, at Γ, is allowed: its Kane energy 2|p|²/m is 3.86 eV, as a mean over polarisations (5.8 across c and 0.00 along c). That is summed over the 2 transitions within about 0.03 eV of the lowest.", "Some polarisation reaches 1 per μm at 5.15 eV, and at 5.56 eV all of them do, a spread of 0.40 eV. By axis, it is first reached at 5.15 eV across c and 5.56 eV along c.", "Up to 12 eV, the mean ε₂, smoothed by 0.1 eV, has peaks of 5.5 at 8.1 eV and 3.7 at 9.6 eV.", "Spin–orbit coupling, which is left out, narrows the least direct gap by 0.17 eV, and may move the onsets by as much."]}, "run_times": {"this_property": ["HSE06 single point with band energies (14 atoms, 18 k-points, bands at 2 k-points): 34 s on 16 vCPUs (Intel Xeon).", "r²SCAN+rVV10 single point with independent-particle optics (14 atoms, 36 k-points, 147 bands, k·p interpolation between the k-points): 2.0 min on 4 vCPUs (Intel Xeon).", "r²SCAN+rVV10 single point with independent-particle optics (14 atoms, 36 k-points, 1 k-point for the optics, 41 empty bands): 66 s on 4 vCPUs (Intel Xeon).", "Together these used 21 vCPU-minutes."]}}